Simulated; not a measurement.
{"formula": "NdMnO3", "space_group": "Pnma", "property": "effective masses", "method": {"name": "r²SCAN+U without spin–orbit coupling or phonons, as the bare bands' conductivity masses, averaged over each edge's carriers at 300 K", "program": "Our DFT code and BoltzTraP2 26.3.1", "known_error": "We have no test on magnets, whose masses depend strongly on the functional and the U."}, "notes": ["A carrier's mass is the harmonic mean over directions.", "The distance to the next band is the least at one k-point, among the states within 0.1 eV of the edge.", "A density-of-states mass is that of one band with both spins which would hold as many carriers.", "Real 4f levels, which are left out, can lie within the gap, and then take the place of a band edge.", "The moments are held in their order, which a real crystal may have lost at 300 K. Another order, even of nearly the same energy, can halve or double a heavy mass.", "These masses can depend strongly on the U, and with the same U two codes differed by a quarter in one of our tests. Real carriers in such a crystal may hop as small polarons, which are left out.", "Coordinates of k are in the reciprocal axes of the conventional cell.", "The remaining notes are on the crystal's structure and ground state.", "Nd is calculated as trivalent, with its 4f electrons held in the core, so their moment and levels are left out. Its PAW file is pslibrary's, regenerated with an added f projector that was set by agreement with VASP.", "In our tests on oxides, the gap in r²SCAN with a U missed measured ones by 0.5 eV on average, and was about as often too wide as too narrow.", "r²SCAN+U can choose the wrong magnetic order, or give one to a crystal that really has none."], "caution": "Some of these results are doubtful; see the notes after them.", "values": {"electron_mass_mₑ": 1.1, "electron_masses_by_direction_mₑ": {"along b": 0.47, "along a": 3.3, "along c": 3.8}, "electron_density_of_states_mass_mₑ": 1.3, "effective_density_of_conduction_states_at_300_K_per_cm3": 3.8e+19, "conduction_bottom_at": "Γ", "distance_to_the_next_conduction_band_of_its_spin_eV": 1.05, "distance_to_the_conduction_bottom_of_the_other_spin_eV": 2.07, "hole_mass_mₑ": 2.3, "hole_masses_by_direction_mₑ": {"along b": 2.0, "along a": 2.4, "along c": 2.8}, "hole_density_of_states_mass_mₑ": 2.6, "effective_density_of_valence_states_at_300_K_per_cm3": 1.1e+20, "valence_top_at": "near k = (0, 0, 0.21)", "distance_to_the_next_valence_band_of_its_spin_eV": 0.59, "distance_to_the_valence_top_of_the_other_spin_eV": 1.8}, "structure": {"cell": {"a": 5.852, "b": 7.595, "c": 5.435}, "sites": [["Nd", "4c", 0.0709, 0.25, 0.4853], ["Mn", "4a", 0, 0, 0], ["O", "4c", 0.4769, 0.25, 0.5907], ["O", "8d", 0.1838, 0.5456, 0.7145]], "relaxed_in": "r²SCAN+U (U = 1.7 eV on Mn)", "starting_structure": "a calculated one from the Materials Project"}, "ground_state": {"method": "r²SCAN+U", "program": "our DFT code", "energy_above_hull_meV_per_atom": 0, "magnetic_order_without_4f_moments": "ferromagnetic"}, "notes_on_the_results": {"notes": ["The gap of these bands, 0.18 eV, is well under HSE06's, 1.51, but HSE06 can overstate the gaps of such compounds, so either may be the nearer.", "The real crystal may be a metal, without these band edges.", "The remaining notes are on the crystal's structure and ground state.", "The crystal's relaxation began in space group P2_1/c with 20 atoms in the primitive cell, and ended within 0.03 Å of the higher symmetry of space group Pnma.", "The gap depends on the magnetic order: on the k-points of the final runs in r²SCAN+U, an order with opposed spins at +5.6 meV per Mn has a gap about 1.1 eV wider than the given order's."]}, "run_times": {"this_property": ["Our DFT code, r²SCAN+U single point with band energies, 7 runs (20 atoms, 160 k-points, spin-polarised): from 16 s (bands at 16 k-points) to 53 s (bands at 320 k-points) on 16 vCPUs (AMD EPYC), summing to 4.3 min.", "BoltzTraP2, band interpolation and Boltzmann transport (20 atoms, 6 bands, 561 irreducible k-points): 16 s on 4 vCPUs (Intel Xeon).", "Together these used 69 vCPU-minutes."]}}